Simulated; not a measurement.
{"title": "Diffusion of Pt through θ-TaN, by N vacancies", "series": ["Guests in θ-TaN, on the N site", "Pt in conducting nitrides, on a non-metal's site"], "method": "Plane-wave PAW DFT in our DFT code, in a neutral periodic cell of the ideal crystal, of fixed size, at 0 K, with no zero-point energy or spin–orbit coupling. The learned potential PET-OMat-S 1.0 proposed starting structures, and gives none of the values. r²SCAN relaxed them with quicker settings: a 2×2×2 k-mesh, a smearing of 0.2 eV, coarser grids, larger cores for a host's late metals, and plane waves that fade out around 390 eV. r²SCAN's energies are single points at those structures, on a 6×6×6 mesh (interpolated from a coarser one) with that cutoff at 570 eV and a search for lower electronic and magnetic states, and are extrapolated from a smearing of 0.1 eV to none. PBEsol, RPBE and optB86b-vdW gave single points on the coarse mesh, with spin only where r²SCAN has moments and with those structures stretched to each one's own lattice, and take r²SCAN's correction for the mesh. Tantalum has 13 valence electrons.", "search": "The potential found 7 forms and tried 42 paths between them. r²SCAN then made 8 relaxations, screened the saddles that could matter by single points, and made 6 climbing-image elastic bands, from bent starts. No saddle's vibrations were calculated. The search allows one vacancy, within 5.2 Å of the guest, and at most one host atom on a wrong site, so it leaves out clusters of vacancies. This is diffusion through the perfect lattice, while in a real film grain boundaries are often much faster.", "definitions": "The migration barrier is the highest saddle of the lowest path found on which the guest can travel without end, over the defect's lowest form. The pair has to travel as a whole, so the vacancy must also get round the guest, or leave it and come back. A binding energy is positive where the two attract. The activation energies are the highest saddle over the lone guest on its site, with and without the cost of making the vacancy, and hold at low temperature while few guests are paired. But where a vacancy costs less than the binding energy, most guests on these sites are paired in equilibrium, so the one with equilibrium vacancies counts from the pair, and equals the migration barrier. Clusters aren't allowed for. A guest that prefers another sort of site has to pay that difference too. A removed host atom goes to a reservoir at either of two limits. Each is where the host meets that pure element (body-centred cubic Ta; N₂ gas) or, if that comes first, where the other element's vacancies cost nothing. Each method has its own limits, which are named as in r²SCAN. These are outer bounds, which ignore antisites, the host's other compounds and any that the guest would form. A relaxation volume is by how much the defect would swell the crystal at a fixed shape (which the bulk modulus also assumes), and directions are on the conventional cell's three axes.", "known_errors": "Against measurements, the main method's activation energies with equilibrium vacancies, taken at a pure element's chemical potential or midway between the two and not at these records' narrower limits, were 51% off on average (2.25 eV, and at worst 101% too high, for Mo in MoSi₂) for 10 cases in TiC, ZrC, NbC, NiAl, MoSi₂, TiSi₂, CoSi₂ and TiN, and 9 were too high. That misses our mark for the values. The other functionals erred alike. The cell's size and the search's limits explain a part. The rest, which wasn't tested, is probably that real samples are off stoichiometry, and diffuse by clusters of defects or along boundaries. So diffusion in a real film may be many decades faster. The barrier wasn't checked apart from the other terms. In tests, a final mesh 1.6 times as dense moved 9 barriers by 0.01 eV on average (0.4% of their size, and 0.03 eV at most), and 21 vacancies' formation energies by 0.03 eV on average (1.4% of their size, and 0.13 eV at most). Cells of twice the size moved 14 barriers by 0.09 eV on average (3.0% of their size, and 0.39 eV at most), and 12 vacancies' formation energies by 0.07 eV on average (2.3% of their size, and 0.29 eV at most). VASP in our DFT code's place moved 7 barriers by 0.01 eV on average (0.3% of their size, and 0.02 eV at most), and 4 vacancies' formation energies by 0.01 eV on average (0.3% of their size, and 0.02 eV at most). The search can miss a lower path or form. Of 53 routes that a test searched again, twice as hard and with other potentials, 4 ended with a saddle or a resting form over 0.1 eV lower, and 2 with one that much higher, by up to 23% of the barrier. Binding energies are less sure in proportion. The denser mesh moved 7 of them by 0.03 eV on average (9% of their size, and 0.06 eV at most), and the larger cells moved 10 by 0.04 eV (10%, and 0.14 eV at most).", "doubts": ["Some of these results are doubtful; see the notes after them."], "host": {"name": "θ-TaN", "structure": "WC type", "space_group": "P-6m2 (187)", "r²SCAN lattice constants, Å": [2.936, 2.936, 2.885], "r²SCAN bulk modulus, GPa": 357, "supercell": "128 sites, at least 11.54 Å from their images", "formation energy, eV per atom": {"r²SCAN": -1.33, "PBEsol": -1.33, "RPBE": -0.94, "optB86b-vdW": -1.33}, "r²SCAN mean Bader charges, e": {"Ta": 1.66, "N": -1.66}, "r²SCAN chemical potentials, in eV from the pure elements'": {"Ta-rich": {"Ta": 0.0, "N": -2.65}, "N-rich": {"Ta": -2.65, "N": 0.0}}}, "values": {"migration barrier, eV": {"r²SCAN": 4.47, "PBEsol": 4.09, "RPBE": 4.0, "optB86b-vdW": 4.16}, "vacancy's formation energy, eV": {"against pure N": {"r²SCAN": 5.17, "PBEsol": 5.04, "RPBE": 4.18, "optB86b-vdW": 5.05}, "Ta-rich": {"r²SCAN": 2.52, "PBEsol": 2.37, "RPBE": 2.29, "optB86b-vdW": 2.38}, "N-rich": {"r²SCAN": 5.17, "PBEsol": 5.04, "RPBE": 4.18, "optB86b-vdW": 5.05}}, "activation energy with equilibrium vacancies, eV": {"Ta-rich": {"r²SCAN": 5.87, "PBEsol": 5.41, "RPBE": 5.2, "optB86b-vdW": 5.46}, "N-rich": {"r²SCAN": 8.52, "PBEsol": 8.08, "RPBE": 7.09, "optB86b-vdW": 8.13}}, "binding energy of the lowest pair, eV": {"r²SCAN": 1.12, "PBEsol": 1.06, "RPBE": 1.08, "optB86b-vdW": 1.08}, "activation energy at a fixed concentration of vacancies, eV": {"r²SCAN": 3.35, "PBEsol": 3.04, "RPBE": 2.91, "optB86b-vdW": 3.08}, "r²SCAN binding energy of a pair 5.09 Å apart, partly with the quicker settings, eV": 0.2, "the path's highest hop that moves the guest": {"in which": "the guest moves 2.58 Å", "its top over the lowest pair, eV": {"r²SCAN": 1.18, "PBEsol": 1.29, "RPBE": 1.14, "optB86b-vdW": 1.29}}, "directions": "That barrier is for travel within the (0 0 1) plane or any equivalent. A vacancy that goes further than 5.2 Å from the guest wasn't tried, and might open more directions at that barrier.", "migration barrier in all three dimensions (an upper bound), eV": {"r²SCAN": 4.53, "PBEsol": 4.45, "RPBE": 4.05, "optB86b-vdW": 4.41}, "agreement": "r²SCAN, PBEsol, RPBE and optB86b-vdW put the migration barrier from 4.00 to 4.47 eV, a spread of 11% of r²SCAN's value."}, "rates": {"about": "Each is log₁₀ of a rate in s⁻¹, as ν exp(−E/kT) with that functional's energy. ν is 12 THz, the frequency in a sine-shaped well of the limiting hop's r²SCAN height, length and mass. That leaves out the entropy and the number of equivalent hops, which can add two or more decades, and an error of 0.1 eV is 0.75 decades at 400 °C.", "one pair's passages over the highest saddle": {"100 °C": {"r²SCAN": -47.3, "PBEsol": -42.2, "RPBE": -40.9, "optB86b-vdW": -43.0}, "400 °C": {"r²SCAN": -20.4, "PBEsol": -17.6, "RPBE": -16.8, "optB86b-vdW": -18.0}, "800 °C": {"r²SCAN": -7.9, "PBEsol": -6.1, "RPBE": -5.7, "optB86b-vdW": -6.4}}}, "the lowest form, in r²SCAN": {"form": "The guest is on a site of N, 0.59 Å from its centre. Empty or shared sites: Ta (1.6 Å from the guest), N (3.6 Å from the guest). An atom of Ta (2.4 Å from the guest) lies off the sites, 2.14 Å from an atom of N.", "guest's nearest atoms' distances, Å": {"Ta": [2.39, 2.4, 2.41, 2.45, 2.67, 2.7], "N": [2.69, 2.71, 2.74, 2.99, 3.08]}, "guest's Bader charge, e": -1.26, "guest's Bader volume, Å³": 17.7, "guest's moment, μB": 0.0, "relaxation volume, Å³": 16.6, "atoms around the guest (x y z from it, Å)": "Ta -1.52 1.43 -1.15; Ta 0.04 -1.40 1.94; Ta 1.60 1.40 -1.15; Ta 0.44 -1.77 -1.63; Ta -1.46 1.28 1.84; N -1.47 -2.19 0.48; Ta 1.53 1.28 1.83; N 0.04 0.53 -2.65; N 1.57 -2.21 0.43; N -2.93 0.45 0.39; N 3.02 0.46 0.40; Ta -2.85 -1.26 -1.04; N 0.03 0.42 3.27; N -1.45 2.98 0.37; N 1.53 2.98 0.36; Ta 3.04 -1.24 -1.01"}, "the highest saddle, in r²SCAN": {"on a hop in which": "an atom of N moves 3.14 Å", "that atom's nearest atoms' distances, Å": {"Ta": [2.0, 2.13, 2.15, 2.37, 2.58], "Pt": [2.09]}, "guest's nearest atoms' distances, Å": {"N": [2.09], "Ta": [2.34, 2.41, 2.41, 2.45, 2.46, 2.48]}, "guest's Bader charge, e": -1.11, "guest's Bader volume, Å³": 15.8, "guest's moment, μB": 0.0, "relaxation volume, Å³": 20.6, "atoms around the guest (x y z from it, Å)": "N 1.58 -1.36 -0.10; Ta -1.66 0.85 -1.42; Ta 1.75 0.87 -1.40; Ta -1.60 0.84 1.59; Ta 1.58 0.88 1.66; Ta -0.01 -2.03 -1.39; Ta 0.01 -1.90 1.58; N 0.00 -0.11 -2.86; N 1.53 2.51 0.11; N -1.56 2.52 0.09; N -3.04 -0.05 0.09; N 0.00 -0.07 3.04; N -1.49 -2.69 0.08"}, "path": {"about": "Energies here are r²SCAN's with the quicker settings, over form A, which is the lowest with the final ones. These hops can be repeated without end, and each round advances the guest by 2.54 Å along [1 2 0] on average.", "forms": {"A": {"energy, eV": 0.0, "form": "The guest is on a site of N, 0.59 Å from its centre. Empty or shared sites: Ta (1.6 Å from the guest), N (3.6 Å from the guest). An atom of Ta (2.4 Å from the guest) lies off the sites, 2.14 Å from an atom of N."}, "B": {"energy, eV": 0.14, "form": "The guest is on a site of N, 0.18 Å from its centre. Empty site: N (2.8 Å from the guest)."}}, "hops": [{"from": "B", "to": "B", "in which": "an atom of N moves 3.14 Å", "top, eV": 4.42}, {"from": "B", "to": "B", "in which": "an atom of N moves 2.96 Å", "top, eV": 3.09}, {"from": "B", "to": "B", "in which": "the guest moves 2.58 Å", "top, eV": 1.12}]}, "notes_on_the_results": {"doubts": ["A host atom's hop limits the path, and atoms can take wrong sites well under its top. Cycles with two host atoms on wrong sites weren't tried, so the barrier is an upper bound.", "The host's atoms are arranged otherwise in the lowest pair than round the lone vacancy. The other methods take r²SCAN's choice for each, which may itself make their binding energies differ."]}, "run_times": ["r²SCAN relaxation of the perfect supercell, in our DFT code (128 atoms): 56 s on 16 vCPUs (AMD EPYC).", "r²SCAN single points at the full cutoff, on the fine mesh with a search for lower electronic states, and on the coarse mesh, in our DFT code, 6 runs (127 to 128 atoms): 1,116 to 1,942 s each on 16 vCPUs (AMD EPYC 9755, Intel Xeon).", "single points in PBEsol, RPBE, optB86b-vdW, in our DFT code, 4 runs (127 to 128 atoms): 238 to 2,690 s each on 8 vCPUs (AMD EPYC, Intel Xeon).", "relaxations of a reference crystal or molecule in each functional, in our DFT code, 8 runs (1 to 2 atoms): 7 to 86 s each on 8 vCPUs (AMD EPYC, Intel Xeon).", "a search for forms and paths with the learned potential PET-OMat-S 1.0, which only proposes structures (127 atoms): 472 s on 8 vCPUs (AMD EPYC).", "a stretch of the search for the lowest path, which is many r²SCAN relaxations and elastic bands, in our DFT code, 2 runs (127 atoms): 2,588 to 3,080 s each on 16 vCPUs (AMD EPYC 9755, Intel Xeon).", "r²SCAN single points at the full cutoff, on the fine mesh with a search for lower electronic states, and on the coarse mesh, in our DFT code (127 atoms): 2,034 s on 32 vCPUs (AMD EPYC).", "a search for single sites' forms with the learned potential PET-OMat-S 1.0, which only proposes structures, 2 runs (127 to 128 atoms): 92 to 379 s each on 4 vCPUs (AMD EPYC).", "r²SCAN relaxations of one site, in our DFT code, 2 runs (127 to 128 atoms): 54 to 103 s each on 8 vCPUs (AMD EPYC, Intel Xeon)."]}